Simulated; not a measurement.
{"formula": "Cu4Zr7S16", "space_group": "R3m", "property": "band gap under pressure", "method": {"name": "r²SCAN, from cells of slightly less and more volume with the shape and atoms relaxed, at 0 K", "program": "dft", "known_error": "In our tests of r²SCAN on nine mostly stiff crystals without moments, the gap's dE/d ln V was on average 1.0 eV from the measured one and its dE/dP 7 meV per GPa, though a soft crystal's error per GPa can be many times that."}, "notes": ["The remaining notes are on the crystal's structure and ground state.", "r²SCAN puts Cu's and Ag's filled d levels too high, so such a compound's gap is typically 0.6 to 1.1 eV too narrow, and can close."], "caution": "Some of these results are doubtful; see the notes after them.", "structure": {"cell": {"a": 7.424, "c": 35.788}, "sites": [["Cu", "3a", 0, 0, 0], ["Cu", "3a", 0, 0, 0.119], ["Cu", "3a", 0, 0, 0.2866], ["Cu", "3a", 0, 0, 0.6202], ["Zr", "3a", 0, 0, 0.8099], ["Zr", "9b", 0.1616, 0.8384, 0.3891], ["Zr", "9b", 0.1676, 0.8324, 0.8931], ["S", "3a", 0, 0, 0.1845], ["S", "3a", 0, 0, 0.4304], ["S", "3a", 0, 0, 0.6838], ["S", "3a", 0, 0, 0.9341], ["S", "9b", 0.1612, 0.8388, 0.7658], ["S", "9b", 0.1678, 0.8322, 0.2642], ["S", "9b", 0.1694, 0.8306, 0.0176], ["S", "9b", 0.1743, 0.8257, 0.5178]], "relaxed_in": "r²SCAN", "starting_structure": "a guess, made by putting other elements into another crystal's structure, and relaxing or resizing it with learned potentials"}, "values": {"gap_slope_with_pressure_meV_per_GPa": -34.6, "gap_slope_with_log_volume_eV": 2.3, "least_direct_gap_slope_with_log_volume_eV": 2.3, "hydrostatic_bulk_modulus_GPa": 66.5}, "ground_state": {"method": "r²SCAN", "program": "dft", "energy_above_hull_meV_per_atom": 0, "band_gap_eV": 0.46, "magnetic_order": "none"}, "notes_on_the_results": {"notes": ["With 2% less and more volume (steps of 0.02 in ln V), and the shape and atoms relaxed, the pressure changes by +1.40 and −1.26 GPa, which is a bulk modulus of 66.5 GPa. Each 1% of volume changes a by 0.29% and c by 0.41%.", "The r²SCAN gap changes by −46 meV when squeezed and by +46 meV when stretched, so dE/d ln V is 2.30 eV and dE/dP is −34.6 meV per GPa.", "The gap stays direct, so the least direct gap has nearly the same slope.", "Its elastic constants didn't settle whether the structure is mechanically stable, and these results are for it with its symmetry kept."]}, "run_times": {"this_property": ["r²SCAN relaxation in a fixed cell, 5 runs (27 atoms, 108 k-points): from 32 s (3 steps) to 54 s (6 steps) on 16 vCPUs (AMD EPYC), summing to 3.6 min.", "r²SCAN single point with band energies, 3 runs (27 atoms, 49 k-points, bands at 8 k-points): 11 to 13 s each on 16 vCPUs (AMD EPYC), summing to 37 s.", "Together these used 68 vCPU-minutes."]}}